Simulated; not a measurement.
{"formula": "Ho2Pt9Ge3", "space_group": "C2/c", "property": "plasma frequency and Fermi velocity", "method": {"name": "r²SCAN", "program": "Our DFT code and BoltzTraP2 26.3.1", "known_error": "In our tests on 28 metals, its plasma frequencies missed the measured ones by 13% in the median and were mostly too high, most of all in the magnets Fe and FeSn, at 1.7 and 2.6 times the measured."}, "notes": ["BoltzTraP2 interpolated the bands from 2573 irreducible k-points. The sums over the Fermi surface are at 300 K, without spin–orbit coupling. The plasma frequency is Drude's, unscreened. All electrons are taken to have one mean free path λ, which isn't calculated. Correlations that make electrons heavier are left out.", "The remaining notes are on the crystal's structure and ground state.", "Ho is calculated as trivalent, with its 4f electrons held in the core, so their moment and levels are left out. Its PAW file is pslibrary's, regenerated with an added f projector that was set by agreement with VASP.", "The ground state's values with spin–orbit coupling are our DFT code's without it, plus the changes that VASP finds in r²SCAN, since our DFT code can't add it with our PAW files that hold 4f electrons in the core."], "values": {"plasma_frequency_eV": 1.87, "rms_fermi_velocity_1e5_m_per_s": 2.66, "resistivity_times_mean_free_path_1e-16_ohm_m2": 41.7, "lowest_plasma_frequency_eV": 1.49, "highest_plasma_frequency_eV": 2.08, "resistivity_times_mean_free_path_along_best_axis_1e-16_ohm_m2": 35.2, "resistivity_times_mean_free_path_along_worst_axis_1e-16_ohm_m2": 60.5}, "structure": {"cell": {"a": 13.39, "b": 7.766, "c": 10.039, "beta": 116.69}, "sites": [["Ho", "8f", 0.1685, 0.085, 0.2514], ["Pt", "4e", 0, 0.3652, 0.25], ["Pt", "8f", 0.0597, 0.0831, 0.925], ["Pt", "8f", 0.106, 0.3066, 0.7426], ["Pt", "8f", 0.115, 0.4109, 0.0807], ["Pt", "8f", 0.2229, 0.4183, 0.4208], ["Ge", "4c", 0.25, 0.25, 0], ["Ge", "8f", 0.0899, 0.229, 0.4974]], "relaxed_in": "r²SCAN", "starting_structure": "a calculated one from the Materials Project"}, "ground_state": {"method": "r²SCAN", "program": "our DFT code", "energy_above_hull_meV_per_atom": 22, "magnetic_order_without_4f_moments": "none"}, "notes_on_the_results": {"notes": ["The plasma frequency is 2.08 eV at 2° from a, 2.00 along b and 1.49 at 2° from the normal to the ab plane, with a root mean square of 1.87. On their own k-mesh, these sums have 0.32 states per eV and atom at the Fermi level.", "The resistivity times λ is 35.2 × 10⁻¹⁶ Ω m² along a, 37.1 along b and 60.5 normal to the ab plane, with a harmonic mean of 41.7."]}, "run_times": {"this_property": ["Our DFT code, r²SCAN single point with band energies, 14 runs (28 atoms, 100 k-points): from 48 s (bands at 55 k-points) to 5.8 min (bands at 514 k-points) on 16 vCPUs, summing to 36 min.", "BoltzTraP2, band interpolation and Boltzmann transport, 5 runs (28 atoms): from 2 s (8 bands, 55 irreducible k-points) to 35 s (9 bands, 2,573 irreducible k-points) on 4 vCPUs (AMD EPYC), summing to 48 s.", "Together these used 9.6 vCPU-hours."]}}